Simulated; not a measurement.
{"formula": "Ni3(P2O7)2", "space_group": "P1", "property": "effective masses", "method": {"name": "r²SCAN+U without spin–orbit coupling or phonons, as the bare bands' conductivity masses, averaged over each edge's carriers at 300 K", "program": "The DFT code and BoltzTraP2 26.3.1"}, "notes": ["A carrier's mass is the harmonic mean over directions.", "The distance to the next band is the least at one k-point, among the states within 0.1 eV of the edge.", "The moments are held in their order, which a real crystal may have lost at 300 K. Another order, even of nearly the same energy, can halve or double a heavy mass.", "Values are capped at 50 mₑ. A heavier mass is only rough, and the interpolation's noise can make it far too light.", "These masses can depend strongly on the U, and with the same U two codes differed by a quarter in one of our tests. Real carriers in such a crystal may hop as small polarons, which are left out.", "The remaining notes are on the crystal's structure and ground state.", "In our tests on oxides, the gap in r²SCAN with a U missed measured ones by 0.5 eV on average, and was about as often too wide as too narrow.", "r²SCAN+U can choose the wrong magnetic order, or give one to a crystal that really has none."], "caution": "Some of these results are doubtful; see the notes after them.", "values": {"electron_mass_mₑ": 26, "electron_masses_by_direction_mₑ": {"at 9° from b": 12, "at 10° from c": 31, "normal to the bc plane": "over 50"}, "electron_density_of_states_mass_mₑ": 8.8, "effective_density_of_conduction_states_at_300_K_per_cm3": 6.6e+20, "distance_to_the_next_conduction_band_of_its_spin_eV": 0.08, "hole_mass_mₑ": 40, "hole_masses_by_direction_mₑ": {"at 21° from the normal to the ac plane": 27, "at 10° from the normal to the bc plane": 36, "at 19° from c": "over 50"}, "hole_density_of_states_mass_mₑ": 11, "effective_density_of_valence_states_at_300_K_per_cm3": 8.6e+20, "distance_to_the_next_valence_band_of_its_spin_eV": 0.04}, "structure": {"cell": {"a": 6.26, "b": 8.328, "c": 9.761, "alpha": 108.77, "beta": 92.19, "gamma": 91.98}, "sites": [["Ni", "1a", 0, 0, 0], ["Ni", "1a", 0.0432, 0.9756, 0.424], ["Ni", "1a", 0.3591, 0.3753, 0.5539], ["Ni", "1a", 0.657, 0.784, 0.6916], ["Ni", "1a", 0.7044, 0.7516, 0.1156], ["Ni", "1a", 0.8491, 0.3741, 0.0567], ["P", "1a", 0.0728, 0.32, 0.336], ["P", "1a", 0.168, 0.7005, 0.7589], ["P", "1a", 0.1909, 0.6715, 0.058], ["P", "1a", 0.512, 0.0739, 0.0563], ["P", "1a", 0.5276, 0.0531, 0.361], ["P", "1a", 0.6358, 0.4318, 0.7758], ["P", "1a", 0.8278, 0.6258, 0.3754], ["P", "1a", 0.8751, 0.1298, 0.7383], ["O", "1a", 0.008, 0.2303, 0.1775], ["O", "1a", 0.0217, 0.8069, 0.099], ["O", "1a", 0.0317, 0.7399, 0.4034], ["O", "1a", 0.0465, 0.0543, 0.6366], ["O", "1a", 0.0754, 0.21, 0.4352], ["O", "1a", 0.1133, 0.5004, 0.0648], ["O", "1a", 0.146, 0.5362, 0.6328], ["O", "1a", 0.2448, 0.648, 0.8928], ["O", "1a", 0.2924, 0.4152, 0.3737], ["O", "1a", 0.306, 0.0075, 0.966], ["O", "1a", 0.3465, 0.8023, 0.7151], ["O", "1a", 0.3502, 0.9545, 0.4021], ["O", "1a", 0.4007, 0.7284, 0.1401], ["O", "1a", 0.4195, 0.3311, 0.7315], ["O", "1a", 0.448, 0.0901, 0.2158], ["O", "1a", 0.5765, 0.2292, 0.4697], ["O", "1a", 0.5861, 0.2454, 0.0495], ["O", "1a", 0.6313, 0.5468, 0.6824], ["O", "1a", 0.657, 0.6976, 0.4772], ["O", "1a", 0.6696, 0.0217, 0.7087], ["O", "1a", 0.6849, 0.9409, 0.0153], ["O", "1a", 0.6926, 0.5165, 0.9364], ["O", "1a", 0.7327, 0.9551, 0.3234], ["O", "1a", 0.7507, 0.5741, 0.214], ["O", "1a", 0.8265, 0.3089, 0.721], ["O", "1a", 0.8903, 0.4499, 0.3927], ["O", "1a", 0.9542, 0.1768, 0.8992], ["O", "1a", 0.9659, 0.7969, 0.7952]], "relaxed_in": "r²SCAN+U (U = 2.4 eV on Ni)", "starting_structure": "a calculated one from the Alexandria database"}, "ground_state": {"method": "r²SCAN+U", "program": "dft", "energy_above_hull_meV_per_atom": 125, "magnetic_order": "antiferromagnetic"}, "notes_on_the_results": {"notes": ["Electrons: 12.4 mₑ at 9° from b, 30.6 at 10° from c and 1500 normal to the bc plane, with a harmonic mean of 26.3. Their density-of-states mass, with all bands and valleys, is 8.82 mₑ. At the edge's own wavevector, the next band of its spin lies 0.15 eV higher. Among the states within 0.1 eV of the edge, that vertical distance falls to about 0.08 eV.", "Holes: 27.2 mₑ at 21° from the normal to the ac plane, 36.0 at 10° from the normal to the bc plane and 92 at 19° from c, with a harmonic mean of 39.8. Their density-of-states mass, with all bands and valleys, is 10.5 mₑ. At the edge's own wavevector, the next band of its spin lies 0.10 eV lower. Among the states within 0.1 eV of the edge, that vertical distance falls to about 0.04 eV.", "The gap of these bands, 0.16 eV, is well under HSE06's, 0.74, but HSE06 can overstate the gaps of such compounds, so either may be the nearer.", "The real crystal may be a metal, without these band edges.", "The magnetic cell is twice as large as the crystal's primitive cell. That folds the bands, so the next band can be the same one, brought from another wavevector.", "The remaining notes are on the crystal's structure and ground state.", "The crystal's relaxation began in space group P-1 with 42 atoms in the primitive cell, and didn't keep that symmetry."], "on_the_method": {"known_error": "We have no test on magnets or on bands as narrow as its electrons' and holes', whose masses depend strongly on the functional and the U, and whose real carriers often hop as small polarons."}}, "run_times": {"this_property": ["r²SCAN+U single point with band energies, 8 runs (84 atoms, 120 k-points, spin-polarised): from 7.1 min (bands at 31 k-points) to 13 min (bands at 108 k-points) on 16 vCPUs (AMD EPYC), summing to 91 min.", "BoltzTraP2, band interpolation and Boltzmann transport (84 atoms, 28 bands, 118 irreducible k-points): 6 s on 4 vCPUs (AMD EPYC).", "Together these used 24 vCPU-hours."]}}